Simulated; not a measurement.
{"formula": "Fr2TlAlCl6", "space_group": "Fm-3m", "property": "band gap", "method": {"name": "HSE06, without phonons or spin–orbit coupling, but for the values that name the coupling", "program": "dft", "known_error": "In our tests on ten halides of Tl or Pb, HSE06 without spin–orbit coupling missed the measured gap by 0.3 eV on average, either way."}, "notes": ["The change that spin–orbit coupling makes to the gap is from HSE06 made self-consistent with it.", "In our tests on five halides of Tl or Pb, HSE06's gap with the coupling was 0.4 to 1.0 eV narrower than the measured one.", "The remaining notes are on the crystal's structure and ground state.", "Nearly all the compounds of Fr from which the hull is built are copies of like elements' compounds, so a missing competing phase is likelier than usual."], "structure": {"cell": {"a": 10.713}, "sites": [["Fr", "8c", 0.25, 0.25, 0.25], ["Tl", "4a", 0, 0, 0], ["Al", "4b", 0.5, 0.5, 0.5], ["Cl", "24e", 0.2823, 0, 0]], "relaxed_in": "r²SCAN+rVV10", "starting_structure": "a guess, made by putting other elements into another crystal's structure, with its cell estimated from like compounds, by learned potentials and a fit to DFT's volumes"}, "values": {"band_gap_eV": 4.63, "gap_type": "indirect", "valence_top_at": "X", "conduction_bottom_at": "L", "least_direct_gap_eV": 5.08, "least_direct_gap_at": "L", "band_gap_with_spin_orbit_eV": 4.44, "least_direct_gap_with_spin_orbit_eV": 4.9}, "ground_state": {"method": "r²SCAN+rVV10", "program": "dft", "energy_above_hull_meV_per_atom": 9, "band_gap_eV": 4.19, "band_gap_with_spin_orbit_eV": 3.99, "magnetic_order": "none"}, "run_times": {"this_property": ["HSE06 single point with band energies, 2 runs (10 atoms, 16 k-points): 4 s (bands at 1 k-point) and 6 s (bands at 2 k-points) on 16 vCPUs.", "HSE06+SOC single point with band energies (10 atoms, 16 k-points, bands at 1 k-point): 2.6 min on 32 vCPUs (Intel Xeon).", "Together these used 87 vCPU-minutes."]}}